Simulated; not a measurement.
{"formula": "FeSi", "space_group": "P2_13", "property": "the elastic constants, and the bulk, shear and Young's moduli", "method": {"name": "small strains, starting from the crystal as relaxed in vdW-DF2", "program": "VASP 6.6.1", "run_in": "vdW-DF2", "as_run": ["VASP strained the relaxed crystal, in vdW-DF2."], "in_general": "The cell is strained slightly along each independent direction, its atoms are relaxed, and the elastic constants are read from the stresses, in the ground state's own method and magnetic order. The moduli are Hill's means for a dense polycrystal at 0 K. They say how a perfect crystal gives at first, and nothing of when it yields or breaks. Our DFT code, VASP or ABINIT gives the forces and stresses, and our own scripts fit the constants to them. Outside our DFT code they also relax the atoms, and they correct VASP's stress for its cutoff."}, "notes": ["VASP strained the relaxed crystal, in vdW-DF2."], "values": {"bulk_modulus_in_GPa": 168, "shear_modulus_in_GPa": 113, "Young's_modulus_in_GPa": 278}, "structure": {"cell": {"a": 4.538}, "sites": [["Fe", "4a", 0.1171, 0.1171, 0.1171], ["Si", "4a", 0.411, 0.411, 0.411]], "relaxed_in": "vdW-DF2", "starting_structure": "a calculated one from the Materials Project"}, "notes_on_the_results": {"notes": ["Elastic constants in GPa (atoms relaxed under strains of about 1%): C₁₁ = 290, C₁₂ = 108, C₄₄ = 132.", "A polycrystal, by Hill's mean: bulk modulus 168 GPa, shear modulus 113 GPa, Young's modulus 278 GPa, Poisson's ratio 0.22."]}, "run_times": {"this_calculation": ["The learned potential PET-OMat, finite-difference Hessian to precondition DFT's relaxation, 2 runs (8 atoms): 13 to 14 s each on 4 vCPUs (AMD EPYC).", "VASP, vdW-DF2 relaxation in a fixed cell for the elastic constants, 2 runs (8 atoms, 15×15×15 k-mesh, 3 steps): 25 to 36 min each on 16 vCPUs (AMD EPYC).", "Together these used 16 vCPU-hours."]}}